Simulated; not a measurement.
{"property": "capture of carriers at a defect's level", "host": "wurtzite GaN", "formula": "GaN", "space_group": "P6_3mc", "defect": "Mn on a site of Ga", "symbol": "Mn_Ga", "level": "(+1/0)", "series": ["Capture at the levels of Mn_Ga in wurtzite GaN", "Capture at the (+1/0) level of Mn_Ga in wurtzite GaN, alone and with a neighbouring defect", "Capture at the (+1/0) level of defects on a site of Ga in wurtzite GaN", "Capture at the (+1/0) level of Mn on a cation's site, in several hosts"], "method": "Every value is calculated by DFT, and not measured, in our plane-wave PAW DFT code. Each is under its method's name: the screened hybrid HSE06; DD-r²SCAN, which is r²SCAN with a share of 1/ε∞ = 0.184 of unscreened exact exchange; the middle-range hybrid HISS; or plain r²SCAN, whose gap is too narrow. The cell has 156 sites, on r²SCAN's lattice, with one mean-value k-point and smooth cutoffs centred on 480 eV (HSE06 and HISS) and 510 eV (DD-r²SCAN and r²SCAN). Each charge's start came from a search of many sites, shapes and spins in r²SCAN and HSE06, on an earlier build. HSE06 relaxed those starts. To find two states that a downhill path joins, one charge's structure is then given the other charge and relaxed. Each method relaxed both states at those spins, and followed each along the line through the minima, with closed shells kept unpolarised. Lower electronic states were searched for at both minima's structures, and not at the other points. The points take a looser SCF tolerance than the default, which moved a test's energy by under 0.2 meV. Where the carrier leaves its orbital on the defect, the difference of the two curves is extended as a straight line. Levels have Kumagai and Oba's correction (Phys. Rev. B 89, 195205), and count from that method's own band edges. The ions beyond the cell are added, as a second vibration that a point charge displaces, to the relaxation energies, Huang–Rhys factors, light, barriers and cross-sections. Cross-sections follow Alkauskas, Yan and Van de Walle (Phys. Rev. B 90, 075202), on each method's anharmonic curves. All take HSE06's electron–phonon coupling with the bands within 26 meV of the edge, uncorrected for the cell's charge, and a point charge's Sommerfeld factor at HSE06's harmonic mean mass. That analysis is by our own code. There is no spin–orbit coupling, dispersion term, vibrational entropy or narrowing of the gap by vibrations.", "lab_check": {"result": "This kind missed most of the marks that were set before it was compared with measurements. Only its levels passed. The figures are HSE06's, mostly for Si, Ge and GaN, and no gate oxide or silicon nitride was checked.", "levels": "Passed in HSE06 and DD-r²SCAN, and missed in the other two. 55 of 57 were found, and missed by 0.13 eV on average (10% of the gap), and by up to 0.67. DD-r²SCAN's missed by 0.13, HISS's by 0.18 and r²SCAN's by 0.28. Differences within a host missed by 0.14 eV, which is 90% of their mean size, though those over 0.2 eV had the right sign in 93% of pairs. The only three in oxides (Ga₂O₃ and ZnO) were all about 0.4 eV too shallow (34 to 71% of their depth). HSE06's gaps of GaN and AlN are 8% too narrow, and the other hybrids' 5 to 16% too wide. Oxides' gaps may be further off.", "relaxation_energies": "Missed. 20 were too large by 0.17 eV on average (53% of the measured mean), as an offset and not a factor, and the other hybrids' were larger still. In GaN about 0.07 eV of that comes from how the measured ones are defined. Changes within a host were good to 28%, and those over 0.1 eV had the right sign in 96% of pairs. Ten phonon energies were 37% too low, largely as they leave out the ions beyond the cell.", "light": "Missed. All 16 energies were too low, by 0.45 eV on average (17%; DD-r²SCAN's missed by 12% and HISS's by 11%) and by up to 1.3 in ZnO, though changes over 0.2 eV within a host all had the right sign. Ten widths in GaN were within 11% on average, but their order was unreliable.", "cross_sections": "Missed badly. 30 of 44 got a value. The 16 that release under three times their relaxation energy were off by a median factor of 10, and by up to 10⁵. The other 14 were off by a median factor of about 6,000, and by up to 10¹⁰ or more, nearly all too low, as were all 7 at attractive centres.", "barriers": "Missed. The cross-sections' own had a value for only 11, which missed by 0.02 eV on average, or as much as their size. Of the 16 classical barriers on the curves, 8 were under 0.1 eV, and the rest were 0.12 to 2.3 eV. So a high barrier or a small cross-section here doesn't show that the real capture is slow."}, "known_error": "A random sample, of 69 levels of 25 defects, was repeated in HSE06 in a cell about twice as large, at one k-point. In gaps over 2 eV the levels moved by 0.3% of the gap on average, the relaxation energies by 1.5% of their mean and the barriers by 5% of theirs. In narrower gaps those were 1.3%, 7% and 27%, the last mostly in a few cases. Cross-sections typically moved under twofold, but at worst by over 10⁵ (in Ge). By the later, fuller set of those repeats, about one in nine distances between the minima, and one in seven Huang–Rhys factors, moved by 10% or more. Searching 26 crossings in all coordinates changed their barriers by about 20% of their mean, and lowered 5 by over 0.1 eV. In a small cell, VASP's HSE06 repeated 172 sums of the two relaxation energies to 0.3% of their mean in the wider gaps, and to 0.5% in the narrower. In one more it ended in another electronic state, and was 55% higher. A barrier that rests on an extended curve is rough. Searching 61 defects again, with three times the random moves, found a lower state at 7 of their 183 stable charges (4%).", "definitions": "Q is the mass-weighted distance along the straight line from the higher charge's minimum (x = 0) to the lower's (x = 1). A charge's relaxation energy is its energy at the other's structure above its own minimum. Its phonon energy is from the cell's curvature along Q about that minimum, and its Huang–Rhys factor counts the phonons in its relaxation. A barrier on the curves is the least classical energy at which the two states meet, with the carrier at its band's edge. Tunnelling or a crossing off the line can make a real activation energy far lower, and a repulsive centre's field adds to it. Marcus's is (released − λ)²/4λ, for the mean relaxation energy λ, where the two are within twofold. A capture is inverted if it releases more than the final charge's relaxation energy. Light's energies are vertical ones, between the level and that band's edge. They're given where they lie in the gap and both charges keep the carrier on the defect, and don't show that it glows. A width is at half height, for a Gaussian. It takes one vibration along the line for all those in the cell, and so is narrower than they would give wherever soft and stiff ones both take part. A cross-section is for direct capture by many phonons alone, into one final structure, and is the coefficient over √(3kT/m), with the density-of-states mass. It leaves out capture through excited or hydrogen-like states, other vibrations, Auger capture and light, so a real one can be far larger. The carrier is taken to be in its band, though many oxides trap holes by themselves. A host's atom between the sites, with an empty site beside it, has sometimes just swung aside by about 1 Å, with its bonds whole. A small v is a vacancy.", "band_gap_eV": {"HSE06": 3.21, "DD-r²SCAN": 3.69, "HISS": 4.06, "r²SCAN": 2.36}, "level_above_valence_band_eV": {"HSE06": 0.87, "DD-r²SCAN": 1.03, "HISS": 0.85, "r²SCAN": 0.81}, "distance_between_the_minima_u½Å": {"HSE06": 1.33, "DD-r²SCAN": 1.3, "HISS": 1.33, "r²SCAN": 1.3}, "longest_move_of_an_atom_Å": {"HSE06": 0.13, "DD-r²SCAN": 0.13, "HISS": 0.13, "r²SCAN": 0.13}, "part_of_each_relaxation_energy_from_ions_beyond_the_cell_eV": 0.14, "states": [{"charge": 1, "net_spin_μB": 3, "structure_in_HSE06": "One Mn lies on a 4-fold site of Ga, with 4 N at 1.87 to 1.94 Å.", "relaxation_energy_eV": {"HSE06": 0.59, "DD-r²SCAN": 0.57, "HISS": 0.59, "r²SCAN": 0.54}, "phonon_energy_meV": {"HSE06": 49, "DD-r²SCAN": 49, "HISS": 49, "r²SCAN": 47}, "Huang_Rhys_factor": {"HSE06": 11.0, "DD-r²SCAN": 10.0, "HISS": 11.0, "r²SCAN": 10.0}}, {"charge": 0, "net_spin_μB": 4, "structure_in_HSE06": "One Mn lies on a 4-fold site of Ga, with 4 N at 1.91 to 2.00 Å.", "relaxation_energy_eV": {"HSE06": 0.71, "DD-r²SCAN": 0.71, "HISS": 0.75, "r²SCAN": 0.63}, "phonon_energy_meV": {"HSE06": 51, "DD-r²SCAN": 51, "HISS": 52, "r²SCAN": 48}, "Huang_Rhys_factor": {"HSE06": 13.0, "DD-r²SCAN": 13.0, "HISS": 13.0, "r²SCAN": 12.0}}], "electron_capture": {"reaction": "Mn_Ga(+1) + e⁻ → Mn_Ga(0)", "centre": "attractive", "energy_released_eV": {"HSE06": 2.34, "DD-r²SCAN": 2.66, "HISS": 3.2, "r²SCAN": 1.55}, "barrier_rests_on_an_extended_curve_in": "HSE06, DD-r²SCAN, HISS and r²SCAN", "Marcus's_barrier_eV": {"HSE06": 1.1, "DD-r²SCAN": 1.59, "HISS": 2.38, "r²SCAN": 0.4}, "emitted_light_eV": {"HSE06": 1.63, "DD-r²SCAN": 1.95, "HISS": 2.45, "r²SCAN": 0.92}, "its_width_at_0_K_eV": {"HSE06": 0.49, "DD-r²SCAN": 0.51, "HISS": 0.53, "r²SCAN": 0.45}, "absorbed_light_that_frees_the_carrier_eV": {"HSE06": 2.93, "DD-r²SCAN": 3.23, "HISS": 3.8, "r²SCAN": 2.09}, "doubts_on_the_cross_section": "In HSE06 the capture releases over three times its relaxation energy, where one vibration gives far too little, and other routes usually take over. An attractive centre often captures much faster through its hydrogen-like states.", "direct_multiphonon_cross_section_at_300_K_cm²": {"HSE06": 3.9e-23, "DD-r²SCAN": "under 1e-24", "HISS": "under 1e-24", "r²SCAN": 7e-19}, "in_HSE06": {"coupling_eV_per_u½Å": 0.0059, "coupling_taken_at": "Mn_Ga(0)", "Sommerfeld_factor_at_300_K": 7.4, "coefficient_at_300_K_cm³_per_s": 1e-15, "cross_section_cm²": {"150 K": 1.4e-23, "450 K": 2.1e-22}, "its_activation_energy_near_300_K_eV": 0.08}}, "hole_capture": {"reaction": "Mn_Ga(0) + h⁺ → Mn_Ga(+1)", "centre": "neutral", "energy_released_eV": {"HSE06": 0.87, "DD-r²SCAN": 1.03, "HISS": 0.85, "r²SCAN": 0.81}, "barrier_rests_on_an_extended_curve_in": "HSE06, DD-r²SCAN, HISS and r²SCAN", "barrier_on_the_curves_eV": {"HSE06": 0.04, "HISS": 0.04, "r²SCAN": 0.04}, "Marcus's_barrier_eV": {"HSE06": 0.02, "DD-r²SCAN": 0.06, "HISS": 0.01, "r²SCAN": 0.02}, "emitted_light_eV": {"HSE06": 0.28, "DD-r²SCAN": 0.46, "HISS": 0.26, "r²SCAN": 0.27}, "absorbed_light_that_frees_the_carrier_eV": {"HSE06": 1.58, "DD-r²SCAN": 1.74, "HISS": 1.61, "r²SCAN": 1.44}, "direct_multiphonon_cross_section_at_300_K_cm²": {"HSE06": 1.4e-14, "DD-r²SCAN": 3.4e-15, "HISS": 1.6e-14, "r²SCAN": 1.4e-14}, "its_range_among_the_hybrids_in_decades": 0.7, "in_HSE06": {"coupling_eV_per_u½Å": 0.069, "coupling_taken_at": "Mn_Ga(+1)", "Sommerfeld_factor_at_300_K": 1.0, "coefficient_at_300_K_cm³_per_s": 1.4e-07, "cross_section_cm²": {"150 K": 1.7e-14, "450 K": 1.3e-14}, "its_activation_energy_near_300_K_eV": -0.01}}, "agreement_between_methods": {"the_level_lies": {"in the gap's lower half": "HSE06, DD-r²SCAN, HISS and r²SCAN"}, "the_lower_barrier_on_the_curves_is": {"the hole's": "HSE06, DD-r²SCAN, HISS and r²SCAN"}, "the_electron's_capture_is": {"inverted": "HSE06, DD-r²SCAN, HISS and r²SCAN"}, "the_hole's_capture_is": {"inverted": "HSE06, DD-r²SCAN, HISS and r²SCAN"}, "range_of_λ_among_the_hybrids_as_percent_of_its_mean": 5}, "atoms_in_HSE06": {"orbital_that_takes_the_carrier": "By Löwdin's projections at x = 0.5 and one k-point, which can make like atoms differ, it has 38% on Mn1 (mostly d), 22% on N1 (mostly p) and 17% on N3 (mostly p), and 3% on the half of the atoms that is furthest from the defect.", "bonds_and_near_distances_that_change_most_Å_from_+1_to_0": ["N3–Mn1 1.883 → 2.004", "N1–Mn1 1.870 → 1.987", "Ga2–N3 2.009 → 1.925", "N1–Ga3 2.011 → 1.928", "N4–Mn1 1.937 → 2.005", "Ga1–N3 2.014 → 1.952"], "columns": "atom | place at x = 0, in Å from the defect's middle | move to x = 1, in Å | moments at x = 0 and 1, in μB | Bader charges likewise", "nearest_atoms": ["Mn1 | 0.00 0.00 0.00 | -0.01 -0.01 0.03 | 2.95 3.66 | 1.66 1.57", "N1 | -1.52 -0.92 -0.58 | -0.13 -0.04 -0.01 | -0.06 0.05 | -1.53 -1.68", "N2 | 0.00 -0.01 1.87 | -0.02 -0.01 0.07 | -0.06 -0.05 | -1.52 -1.57", "N3 | 1.52 -0.95 -0.57 | 0.12 0.00 -0.03 | -0.02 0.07 | -1.57 -1.70", "N4 | -0.03 1.84 -0.59 | 0.03 0.05 -0.02 | 0.07 0.07 | -1.66 -1.70", "Ga1 | 1.57 -0.93 -2.59 | 0.02 0.00 0.03 | 0.01 0.01 | 1.69 1.68", "Ga2 | 3.17 0.00 0.04 | 0.02 -0.01 -0.02 | 0.01 0.02 | 1.68 1.69", "Ga3 | -3.19 0.02 0.03 | -0.02 -0.03 -0.01 | 0.01 0.02 | 1.69 1.69"]}, "curves_in_HSE06": {"columns": "x | Q in u½Å | the cell's energy in eV above its own minimum, of Mn_Ga(+1) | of Mn_Ga(0). Brackets mark a point that the curve leaves out, as one charge's electrons are changing their state there or before it, and a dash one that wasn't obtained.", "points": ["-2.03 | -2.70 | 2.620 | –", "-1.53 | -2.04 | 1.419 | –", "-1.04 | -1.38 | 0.620 | –", "-0.54 | -0.71 | 0.156 | (1.243)", "0.00 | 0.00 | 0.000 | 0.567", "0.25 | 0.33 | 0.031 | 0.317", "0.50 | 0.67 | 0.119 | 0.139", "0.75 | 1.00 | 0.259 | 0.034", "1.00 | 1.33 | 0.445 | 0.000", "1.50 | 2.00 | (0.904) | 0.134", "2.07 | 2.76 | – | 0.589", "2.67 | 3.55 | – | 1.387", "3.31 | 4.41 | – | 2.583"]}, "host_crystal": {"primitive_cell_Å": ["3.1839 0.0000 0.0000", "-1.5920 2.7574 0.0000", "0.0000 0.0000 5.1846"], "supercell_matrix": [[3, -1, 1], [-2, -3, 2], [1, -2, -2]], "nearest_image_Å": 12.6, "means_over_directions_in_r²SCAN": {"optical_permittivity": 5.43, "static_permittivity": 9.95, "mean_longitudinal_optical_phonon_meV": 91}, "masses_of_one_band_and_valley_in_HSE06": {"electron": {"density_of_states": 0.2, "harmonic_mean": 0.2}, "hole": {"density_of_states": 1.4, "harmonic_mean": 0.51}}}, "run_times": ["HSE06 relaxation and search for lower electronic states in our DFT code, 3 runs (156 atoms): 47 to 50 s each on one H200.", "HSE06 in our DFT code: both charges' relaxations, the points of both curves, and the searches for lower electronic states (156 atoms): 275 s on one H200.", "HSE06 relaxation of the perfect supercell, and band edges in the primitive cell, in our DFT code (156 atoms): 19 s on one H200.", "HSE06 electron–phonon couplings with the band edges in our DFT code (156 atoms): 150 s on one H200.", "DD-r²SCAN in our DFT code: both charges' relaxations, the points of both curves, and the searches for lower electronic states (156 atoms): 349 s on one H200.", "DD-r²SCAN relaxation of the perfect supercell, and band edges in the primitive cell, in our DFT code (156 atoms): 17 s on one H200.", "HISS in our DFT code: both charges' relaxations, the points of both curves, and the searches for lower electronic states (156 atoms): 342 s on one H200.", "HISS relaxation of the perfect supercell, and band edges in the primitive cell, in our DFT code (156 atoms): 28 s on one H200.", "r²SCAN in our DFT code: both charges' relaxations, the points of both curves, and the searches for lower electronic states (156 atoms): 770 s on 32 vCPUs (AMD EPYC).", "r²SCAN relaxation of the perfect supercell, and band edges in the primitive cell, in our DFT code (156 atoms): 12 s on one H200."]}